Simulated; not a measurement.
{"formula": "Ca2AuP", "space_group": "R-3m", "property": "electric field gradients and quadrupole couplings", "method": {"name": "r²SCAN+rVV10", "program": "dft", "known_error": "These runs use's own PAW data, which differ from the ground state's."}, "notes": ["The gradients are for atoms at rest. Vzz is the tensor's principal value of largest size. A coupling is the size of eQVzz/h, for the isotope's tabulated quadrupole moment Q (Stone, IAEA, INDC(NDS)-0833, 2021).", "Spin–orbit coupling is left out, which can move the gradients at and beside Au. In our tests it moved some heavy elements' by next to nothing, and Bi's in Bi₂Se₃ by over half.", "The remaining notes are on the crystal's structure and ground state.", "With spin–orbit coupling a gap in r²SCAN+rVV10 is usually too narrow, so it needn't be nearer the real one than the gap without."], "caution": "The crystal's structure or ground state is in some doubt; see the notes after the results.", "values": {"sites": {"Ca": {"Vzz_1e21_V_per_m2": 1.96, "asymmetry": 0.0, "isotope": "43Ca", "quadrupole_coupling_size_MHz": 1.93, "highest_NQR_line_MHz": 0.414}, "Au": {"Vzz_1e21_V_per_m2": -5.1, "asymmetry": 0.0, "Vzz_axis": "along c", "isotope": "197Au", "quadrupole_coupling_size_MHz": 67.5, "highest_NQR_line_MHz": 33.7}, "P": {"Vzz_1e21_V_per_m2": 4.11, "asymmetry": 0.0}}}, "structure": {"cell": {"a": 4.265, "c": 19.898}, "sites": [["Ca", "6c", 0, 0, 0.2374], ["Au", "3a", 0, 0, 0], ["P", "3b", 0, 0, 0.5]], "relaxed_in": "r²SCAN+rVV10", "starting_structure": "a calculated one from the Alexandria database"}, "ground_state": {"method": "r²SCAN+rVV10", "program": "dft", "energy_above_hull_meV_per_atom": 109, "magnetic_order": "none"}, "notes_on_the_results": {"notes": ["By Löwdin's projections in the DFT code, Au's d orbitals hold 9.80 electrons, and dxy + dx²−y² − (dxz + dyz)/2 − dz² is 0.00, with z along the axis of Vzz. These counts move charge from anions to cations, so they compare only between sites with like neighbours, and to about 0.03 electron. A positive imbalance makes Vzz more positive, but uneven p orbitals, which aren't counted, often outweigh it.", "The gradient at Au is less sure than the known error says. Those of linear gold(I) were 11 to 38% too small, and those of square-planar gold(III) up to 1.9 mm/s off, most of all where the measured one is near zero.", "The remaining notes are on the crystal's structure and ground state.", "Another structure of this formula, one from Alexandria in space group P2_1/m, lies 84 meV per atom below the crystal.", "In r²SCAN+rVV10, a gap as narrow as this crystal's is often half the real one, or less."]}, "run_times": {"this_property": ["r²SCAN+rVV10 single point with electric field gradients (4 atoms, 392 k-points): 9 s on 4 vCPUs (Intel Xeon).", "r²SCAN+rVV10 single point (4 atoms, 392 k-points): 11 s on 4 vCPUs (Intel Xeon).", "Together these used 80 vCPU-seconds."]}}